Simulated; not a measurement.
{"formula": "ZnIrF6", "space_group": "P-31c", "property": "electric field gradients and quadrupole couplings", "method": {"name": "r²SCAN", "program": "dft", "known_error": "These runs use the DFT code's usual PAW data, as the ground state did."}, "notes": ["The gradients are for atoms at rest. Vzz is the tensor's principal value of largest size. A coupling is the size of eQVzz/h, for the isotope's tabulated quadrupole moment Q (Stone, IAEA, INDC(NDS)-0833, 2021).", "Spin–orbit coupling is left out, which can move the gradients at and beside Ir. In our tests it moved some heavy elements' by next to nothing, and Bi's in Bi₂Se₃ by over half.", "The gradients are those of the magnetic state, whose order, uneven filling of the orbitals or slight distortion can give a site a gradient or an asymmetry that the structure's symmetry forbids. Where it makes a site's atoms differ, the largest is given. An NQR line leaves out the hyperfine field of that order, which would split it.", "The gradient at Ir depends on how its open d shell is filled, which spin–orbit coupling, left out here, can change. In our tests on four salts of Fe with nearly degenerate d orbitals, the splittings were mostly 1.6 to 3 times too large.", "The remaining notes are on the crystal's structure and ground state.", "The magnetic orders were compared without spin–orbit coupling, which is strong on Ir, and can change which is lowest.", "r²SCAN can choose the wrong magnetic order, or give one to a crystal that really has none."], "caution": "The crystal's structure or ground state is in some doubt; see the notes after the results.", "values": {"sites": {"Zn": {"Vzz_1e21_V_per_m2": -1.43, "asymmetry": 0.0, "isotope": "67Zn", "quadrupole_coupling_size_MHz": 4.22, "highest_NQR_line_MHz": 1.26}, "Ir": {"Vzz_1e21_V_per_m2": 45.5, "asymmetry": 0.0, "Vzz_axis": "along c", "isotope": "191Ir", "quadrupole_coupling_size_MHz": 897, "highest_NQR_line_MHz": 448}, "F": {"Vzz_1e21_V_per_m2": 18.3, "asymmetry": 0.12}}}, "structure": {"cell": {"a": 4.929, "c": 9.323}, "sites": [["Zn", "2c", "1/3", "2/3", 0.25], ["Ir", "2b", 0, 0, 0], ["F", "12i", 0.011, 0.3246, 0.1228]], "relaxed_in": "r²SCAN", "starting_structure": "a calculated one from the Alexandria database"}, "ground_state": {"method": "r²SCAN", "program": "dft", "energy_above_hull_meV_per_atom": 6, "magnetic_order": "antiferromagnetic"}, "notes_on_the_results": {"notes": ["By Löwdin's projections in the DFT code, Ir's d orbitals hold 6.69 electrons, and dxy + dx²−y² − (dxz + dyz)/2 − dz² is +0.61, with z along the axis of Vzz. These counts move charge from anions to cations, so they compare only between sites with like neighbours, and to about 0.03 electron. A positive imbalance makes Vzz more positive, but uneven p orbitals, which aren't counted, often outweigh it.", "The gradient at Ir is less sure than the known error says.", "The remaining notes are on the crystal's structure and ground state.", "The crystal lies 6 meV per atom above another structure of this formula, one built by analogy with a form of ZnRhF₆, in space group R-3.", "Without a U, the gap in r²SCAN of a compound with moments on an open d shell can be several times too narrow.", "We don't give the band gap with spin–orbit coupling, which is in doubt."]}, "run_times": {"this_property": ["r²SCAN single point with electric field gradients (16 atoms, 256 k-points, spin-polarised): 76 s on 4 vCPUs (Intel Xeon).", "r²SCAN single point (16 atoms, 256 k-points, spin-polarised): 22 s on 16 vCPUs (AMD EPYC).", "Together these used 11 vCPU-minutes."]}}